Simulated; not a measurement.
{"formula": "NaSrIrH6", "space_group": "F-43m", "property": "relaxed structure and formation energy", "method": {"name": "r²SCAN", "program": "dft", "known_error": "On compounds other than oxides and halides in our tests, it missed measured formation enthalpies by 0.06 eV per atom and volumes by 1.6% on average. Its competing phases and elements may have used any of our builds. Put on one zero, their energies agreed within 0.13 meV per atom in nine of ten, but about one magnetic run in fifty ended in another state."}, "notes": ["A learned potential took the relaxation's first steps, and DFT finished it. No distortion of lower symmetry was looked for, except any that an order of spins or orbitals brings, so the crystal may be unstable against one.", "The values with spin–orbit coupling rest on a further run, with no atom moved. All the others leave it out.", "The hull is built from a list of measured and predicted phases of these elements, in the same method. Most of those were relaxed by a learned potential and then loosely by DFT, which in a few left the potential's cell as it was.", "In our tests the cohesive energies of 22 transition metals missed by 0.4 eV per atom on average, and a compound carries its elements' errors in proportion.", "The formation energy leaves out zero-point energy, which matters with so much hydrogen.", "The formation energy is relative to bcc Na, fcc Sr (ferromagnetic in r²SCAN, unlike the real metal; the moments lower that metal by about 8 meV per Sr atom), fcc Ir and H₂ molecules.", "Our list of phases has no other structure of this formula, so none was compared.", "The gap in r²SCAN is typically 20 to 30% too narrow, by our tests.", "With spin–orbit coupling a gap in r²SCAN is usually too narrow, so it needn't be nearer the real one than the gap without."], "values": {"formation_energy_eV_per_atom": -0.651, "energy_above_hull_meV_per_atom": 0, "cohesive_energy_eV_per_atom": 3.32, "band_gap_eV": 3.75, "gap_is_direct": true, "least_direct_gap_eV": 3.75, "density_g_per_cm3": 4.96, "volume_Å3_per_atom": 11.49, "magnetic_order": "none", "formation_energy_with_spin_orbit_eV_per_atom": -0.65, "band_gap_with_spin_orbit_eV": 3.43, "least_direct_gap_with_spin_orbit_eV": 3.47, "dimensions_of_bonding": 3, "is_polar": false, "nearest_neighbours_Å": {"Ir–H": 1.67, "Na–H": 2.64, "Sr–H": 2.64}, "neighbours": {"Na": "12 H at 2.64 Å [NaH₁₂ cuboctahedron]", "Sr": "12 H at 2.64 Å [SrH₁₂ cuboctahedron]", "Ir": "6 H at 1.67 Å [IrH₆ octahedron]", "H": "1 Ir at 1.67 Å, 2 Na at 2.64 Å and 2 Sr at 2.64 Å"}, "shortest_distances_of_other_pairs_Å": {"Na–Ir": 3.23, "Sr–Ir": 3.23, "Na–Sr": 3.73}, "lowest_mixture_of_other_formulas": [{"formula": "Sr3Ir2H12", "space_group": "P-3m1", "share_of_atoms": 0.63, "formation_energy_eV_per_atom": -0.68, "structure_is_by_analogy": true}, {"formula": "Na3IrH6", "space_group": "Pnma", "share_of_atoms": 0.37, "formation_energy_eV_per_atom": -0.468, "structure_is_from": "the Materials Project"}], "energy_above_that_mixture_meV_per_atom": -50}, "structure": {"cell": {"a": 7.451}, "sites": [["Na", "4a", 0, 0, 0], ["Sr", "4b", 0.5, 0.5, 0.5], ["Ir", "4c", 0.25, 0.25, 0.25], ["H", "24g", 0.0258, 0.25, 0.25]], "relaxed_in": "r²SCAN", "before_relaxation": {"source": "a calculated one, made by putting other elements into a structure from the Materials Project or the Crystallography Open Database and relaxing it with the learned potential PET-OMat", "space_group": "F-43m", "cell": {"a": 7.498}, "sites": [["Na", "4a", 0, 0, 0], ["Sr", "4b", 0.5, 0.5, 0.5], ["Ir", "4c", 0.25, 0.25, 0.25], ["H", "24g", 0.0255, 0.25, 0.25]]}}, "notes_on_the_results": {"notes": ["Through its 12 H, Na shares faces with 6 Sr and 4 Ir, and corners with 12 Na. Through its 12 H, Sr shares faces with 6 Na and 4 Ir, and corners with 12 Sr. Through its 6 H, Ir shares faces with 4 Na and 4 Sr.", "The relaxed crystal is itself among the listed phases, one built by analogy with a form of NaBaIrH₆.", "No moments survive from a start with parallel spins.", "The band gap is direct, at X. The valence bands are as high at W, to within 0.01 eV."]}, "run_times": {"relaxation_and_ground_state": ["r²SCAN single point, 3 runs (9 atoms): from 3 s (4×4×4 k-mesh) to 6 s (7×7×7 k-mesh) on 4 vCPUs (AMD EPYC), summing to 13 s.", "r²SCAN relaxation (9 atoms, 5×5×5 k-mesh, 5 steps): 7 s on 4 vCPUs (AMD EPYC).", "r²SCAN single point with band energies, 2 runs (9 atoms, 5×5×5 k-mesh): 5 s (bands at 6 k-points) and 7 s (bands at 31 k-points) on 4 vCPUs (AMD EPYC).", "r²SCAN+SOC single point with band energies (9 atoms, 4×4×4 k-mesh, bands at 7 k-points): 5 s on 4 vCPUs (AMD EPYC).", "r²SCAN+SOC single point with band energies (9 atoms, 4×4×4 k-mesh, with a search for the band edges over many further k-points): 6 s on 16 vCPUs (AMD EPYC).", "Together these used 4.1 vCPU-minutes."]}}